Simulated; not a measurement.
{"formula": "C17H13ClN2O", "space_group": "P-1", "property": "spin–orbit splittings at the band edges", "method": {"name": "r²SCAN with spin–orbit coupling", "program": "dft", "known_error": "In our tests on 11 semiconductors with no atom heavier than tellurium, r²SCAN's split-off energies were typically 5% under the measured ones (in Carrier and Wei, arXiv:cond-mat/0403409), while its gaps are usually too narrow, and its spin splittings have had only one test against measurement (Sakano et al., arXiv:1205.3005)."}, "notes": ["The bands, and so the gap, were made self-consistent with spin–orbit coupling, with no atom moved.", "The crystal has an inversion, which with time reversal keeps every level twofold, so no band's spins are split.", "Coordinates of k are in the reciprocal axes of the conventional cell.", "The remaining notes are on the crystal's structure and ground state.", "In a crystal of molecules, the gap in r²SCAN+rVV10 was typically 35 to 45% narrower than by G₀W₀ in our tests."], "values": {"r²SCAN_gap_without_the_coupling_eV": 2.54, "r²SCAN_gap_with_the_coupling_eV": 2.54, "valence_top_at": "zone-boundary point k = (0.5, −0.5, 0.5)", "conduction_bottom_at": "zone-boundary point k = (0, 0, 0.5)", "valence_spin_splitting_meV": 0, "valence_spin_splitting_coefficient_α_eV_Å": 0, "conduction_spin_splitting_meV": 0, "conduction_spin_splitting_coefficient_α_eV_Å": 0}, "structure": {"cell": {"a": 7.511, "b": 8.641, "c": 11.752, "alpha": 103.24, "beta": 93.16, "gamma": 106.31}, "sites": [["C", "2i", 0.0097, 0.1429, 0.1606], ["C", "2i", 0.017, 0.0075, 0.2096], ["C", "2i", 0.119, 0.0506, 0.7192], ["C", "2i", 0.0985, 0.3432, 0.5239], ["C", "2i", 0.1038, 0.436, 0.638], ["C", "2i", 0.142, 0.7898, 0.8187], ["C", "2i", 0.1497, 0.2018, 0.0919], ["C", "2i", 0.1616, 0.9341, 0.1852], ["C", "2i", 0.2605, 0.9803, 0.6991], ["C", "2i", 0.2513, 0.2922, 0.4887], ["C", "2i", 0.2732, 0.8508, 0.7498], ["C", "2i", 0.2645, 0.4804, 0.7187], ["C", "2i", 0.2673, 0.564, 0.8432], ["C", "2i", 0.2876, 0.127, 0.0696], ["C", "2i", 0.293, 0.9915, 0.1158], ["C", "2i", 0.4104, 0.3387, 0.5698], ["C", "2i", 0.4208, 0.4343, 0.6834], ["H", "2i", 0.018, 0.5291, 0.3346], ["H", "2i", -0.0264, 0.3075, 0.4613], ["H", "2i", 0.1094, 0.1514, 0.6813], ["H", "2i", 0.1488, 0.3067, 0.0562], ["H", "2i", 0.1497, 0.6948, 0.9631], ["H", "2i", 0.1663, 0.8309, 0.2224], ["H", "2i", 0.2469, 0.2177, 0.4003], ["H", "2i", 0.3663, 0.0257, 0.6455], ["H", "2i", 0.3902, 0.8016, 0.7367], ["H", "2i", 0.3922, 0.1724, 0.0153], ["H", "2i", 0.4021, 0.9331, 0.0974], ["H", "2i", 0.4603, 0.5782, 0.0767], ["H", "2i", 0.4519, 0.5281, 0.256], ["O", "2i", 0.3613, 0.6089, 0.0356], ["N", "2i", 0.1582, 0.6661, 0.8753], ["N", "2i", 0.3645, 0.5234, 0.9194], ["Cl", "2i", 0.3993, 0.7279, 0.4713]], "relaxed_in": "r²SCAN+rVV10", "starting_structure": "a measured one from the Crystallography Open Database"}, "ground_state": {"method": "r²SCAN+rVV10", "program": "dft", "energy_above_hull_meV_per_atom": 274, "magnetic_order": "none"}, "notes_on_the_results": {"notes": ["Without the coupling, neither edge is a threefold level that lies clear of the other bands, so no split-off energy is given.", "The remaining notes are on the crystal's structure and ground state.", "Its volume ends 5% smaller than in the measured structure from which it began. The calculation leaves out thermal and zero-point expansion."]}, "run_times": {"this_property": ["r²SCAN single point, 2 runs (68 atoms): 10 s (18 k-points) and 19 s (60 k-points) on 16 vCPUs (AMD EPYC).", "r²SCAN single point with band energies, 3 runs (68 atoms, 18 k-points): from 11 s (bands at 15 k-points) to 40 s (bands at 96 k-points) on 16 vCPUs, summing to 78 s.", "r²SCAN+SOC single point with band energies (68 atoms, 18 k-points, with a search for the band edges over many further k-points): 26 s on 16 vCPUs (AMD EPYC).", "Together these used 35 vCPU-minutes."]}}